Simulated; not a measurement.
{"formula": "NbSe2Cl2", "space_group": "P-1", "property": "spin–orbit splittings at the band edges", "method": {"name": "r²SCAN with spin–orbit coupling", "program": "dft", "known_error": "In our tests on 11 semiconductors with no atom heavier than tellurium, r²SCAN's split-off energies were typically 5% under the measured ones (in Carrier and Wei, arXiv:cond-mat/0403409), while its gaps are usually too narrow, and its spin splittings have had only one test against measurement (Sakano et al., arXiv:1205.3005)."}, "notes": ["The bands, and so the gap, were made self-consistent with spin–orbit coupling, with no atom moved.", "The crystal has an inversion, which with time reversal keeps every level twofold, so no band's spins are split.", "Coordinates of k are in the reciprocal axes of the conventional cell.", "The remaining notes are on the crystal's structure and ground state.", "The gap in r²SCAN+rVV10 is typically 20 to 30% too narrow, by our tests."], "values": {"r²SCAN_gap_without_the_coupling_eV": 1.18, "r²SCAN_gap_with_the_coupling_eV": 1.18, "valence_top_at": "near k = (0.08, 0.42, 0.5)", "conduction_bottom_at": "near k = (0.07, 0.53, 0.26)", "valence_spin_splitting_meV": 0, "valence_spin_splitting_coefficient_α_eV_Å": 0, "conduction_spin_splitting_meV": 0, "conduction_spin_splitting_coefficient_α_eV_Å": 0}, "structure": {"cell": {"a": 6.346, "b": 6.54, "c": 7.294, "alpha": 66.94, "beta": 68.6, "gamma": 60.99}, "sites": [["Nb", "2i", 0.128, 0.2427, -0.0001], ["Se", "2i", 0.0837, 0.6048, 0.6672], ["Se", "2i", 0.2684, 0.4539, 0.1455], ["Cl", "2i", 0.1594, 0.9871, 0.7836], ["Cl", "2i", 0.4229, 0.8534, 0.2175]], "relaxed_in": "r²SCAN+rVV10", "starting_structure": "a measured one from the Crystallography Open Database"}, "ground_state": {"method": "r²SCAN+rVV10", "program": "dft", "energy_above_hull_meV_per_atom": 0, "magnetic_order": "none"}, "notes_on_the_results": {"notes": ["Without the coupling, neither edge is a threefold level that lies clear of the other bands, so no split-off energy is given."]}, "run_times": {"this_property": ["r²SCAN single point, 2 runs (10 atoms): 7 s (48 k-points) and 22 s (180 k-points) on 4 vCPUs.", "r²SCAN single point with band energies, 3 runs (10 atoms, 48 k-points): from 19 s (bands at 30 k-points) to 38 s (bands at 190 k-points) on 4 vCPUs (Intel Xeon), summing to 80 s.", "r²SCAN+SOC single point with band energies (10 atoms, 48 k-points, with a search for the band edges over many further k-points): 22 s on 16 vCPUs (AMD EPYC).", "Together these used 13 vCPU-minutes."]}}